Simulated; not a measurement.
{"formula": "SrHf3As4", "space_group": "P6_3/mmc", "property": "electric field gradients and quadrupole couplings", "method": {"name": "r²SCAN", "program": "dft", "known_error": "In our tests on 74 crystals, 83 quadrupole couplings of various elements lay typically 10% from the measured ones, and within 25% four times in five, though small ones can be far off."}, "notes": ["The gradients are for atoms at rest. Vzz is the tensor's principal value of largest size. A coupling is the size of eQVzz/h, for the isotope's tabulated quadrupole moment Q (Stone, IAEA, INDC(NDS)-0833, 2021). A site's number counts its element's sites in the structure's order.", "Spin–orbit coupling is left out, which can move the gradients at and beside Hf. In our tests it moved some heavy elements' by next to nothing, and Bi's in Bi₂Se₃ by over half."], "caution": "Some of these results are doubtful; see the notes after them.", "structure": {"cell": {"a": 3.907, "c": 26.55}, "sites": [["Sr", "2c", "1/3", "2/3", 0.25], ["Hf", "2a", 0, 0, 0], ["Hf", "4f", "1/3", "2/3", 0.615], ["As", "4e", 0, 0, 0.1716], ["As", "4f", "1/3", "2/3", 0.0573]], "relaxed_in": "r²SCAN", "starting_structure": "a calculated one from the Alexandria database"}, "values": {"sites": {"Sr": {"Vzz_1e21_V_per_m2": -4.53, "asymmetry": 0.0, "isotope": "87Sr", "quadrupole_coupling_size_MHz": 33.4, "highest_NQR_line_MHz": 5.57}, "Hf1": {"Vzz_1e21_V_per_m2": -0.98, "asymmetry": 0.0, "isotope": "177Hf", "quadrupole_coupling_size_MHz": 79.8, "highest_NQR_line_MHz": 17.1}, "Hf2": {"Vzz_1e21_V_per_m2": -1.67, "asymmetry": 0.0, "isotope": "177Hf", "quadrupole_coupling_size_MHz": 136, "highest_NQR_line_MHz": 29.2}, "As1": {"Vzz_1e21_V_per_m2": -0.87, "asymmetry": 0.0, "Vzz_axis": "along c", "isotope": "75As", "quadrupole_coupling_size_MHz": 6.53, "highest_NQR_line_MHz": 3.26}, "As2": {"Vzz_1e21_V_per_m2": -1.78, "asymmetry": 0.0, "Vzz_axis": "along c", "isotope": "75As", "quadrupole_coupling_size_MHz": 13.3, "highest_NQR_line_MHz": 6.67}}}, "ground_state": {"method": "r²SCAN", "program": "dft", "energy_above_hull_meV_per_atom": 47, "magnetic_order": "none"}, "notes_on_the_results": {"notes": ["By Löwdin's projections, As1's p orbital along the axis of Vzz holds 1.32 electrons, and the two across it 1.31 each on average; As2's p orbital along the axis of Vzz holds 1.31 electrons, and the two across it 1.31 each on average. These counts move charge from anions to cations, so they compare only between sites with like neighbours, and to about 0.03 electron. In our tests an imbalance of under 0.2 electron followed the gradient poorly.", "At Sr, Hf1 and Hf2, a coarser mesh of k-points may change the gradient by up to a quarter, or by 0.04 × 10²¹ V/m² where it is small."]}, "run_times": {"this_property": ["r²SCAN single point with electric field gradients (16 atoms, 768 k-points): 25 s on 16 vCPUs (Intel Xeon).", "r²SCAN single point with electric field gradients (16 atoms, 338 k-points): 30 s on 4 vCPUs (AMD EPYC).", "r²SCAN single point (16 atoms, 338 k-points): 47 s on 4 vCPUs (AMD EPYC).", "Together these used 12 vCPU-minutes."]}}